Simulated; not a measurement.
{"formula": "Ag5(AsO4)F2", "space_group": "Amm2", "property": "Seebeck coefficient against doping and temperature", "of": {"carriers": "holes"}, "method": {"name": "Boltzmann equation at a constant relaxation time, on r²SCAN's bands with spin–orbit coupling", "program": "The DFT code and BoltzTraP2 26.3.1", "known_error": "In our tests on six undoped semimetals at 300 K, it had the wrong sign in four, and missed the measured coefficients by 9 to 177 μV/K. In later tests with the DFT code on ScAs and WSi₂, whose bands overlap by over 1 eV, it had the right signs, and missed their small coefficients by up to 7 μV/K. In our tests on 18 doped crystals with gaps under 1 eV in r²SCAN, it missed 76 measured coefficients by 24 μV/K in the median, and nine in ten by under 100."}, "notes": ["BoltzTraP2 interpolated the bands from 179 k-points that symmetry leaves distinct, and misses further points near the edges by about 1 meV.", "The undoped values hang on the gap, and the coefficient above all on the assumption that electrons and holes have the same relaxation time.", "Each mass is that of one parabolic band with as many holes and the same conductivity or Seebeck coefficient. Those are of the holes alone, and count the undoped crystal's own among them.", "The values without an axis are for grains of all orientations side by side.", "While one sign of carrier conducts, the coefficient depends on how the relaxation time changes with energy, and not on its length. The second set of values has scattering in proportion to the density of states, which in doped crystals missed measurements by more, nearly always falling short, and sometimes had the wrong sign.", "Doping only moves the Fermi level in the static crystal's bands, which is crude at 10²¹ per cm³. Phonon drag and polarons are left out, and whether the crystal can be so doped or so heated isn't calculated.", "The remaining notes are on the crystal's structure and ground state.", "r²SCAN puts Cu's and Ag's filled d levels too high, so such a compound's gap is typically 0.8 to 1.5 eV too narrow, and can close."], "caution": "Some of these results are doubtful; see the notes after them.", "structure": {"cell": {"a": 6.999, "b": 8.876, "c": 5.589}, "sites": [["Ag", "2a", 0, 0, 0], ["Ag", "8f", 0.2524, 0.1676, 0.3994], ["As", "2b", 0.5, 0, 0.8868], ["O", "4c", 0.3073, 0, 0.0715], ["O", "4e", 0.5, 0.1576, 0.7152], ["F", "4d", 0, 0.1876, 0.6691]], "relaxed_in": "r²SCAN", "starting_structure": "a calculated one from the Alexandria database"}, "values": {"net_doping_per_cm3": [1e+18, 1e+19, 1e+20, 1e+21], "seebeck_coefficient_microvolt_per_K": {"300 K": [-74, 0, 246, 95], "600 K": [-68, -56, 81, 140], "900 K": [-73, -69, -15, 142]}, "seebeck_coefficient_with_scattering_by_density_of_states_microvolt_per_K": {"300 K": [-142, -164, -151, 81], "600 K": [-111, -116, -149, 4], "900 K": [-101, -104, -122, -117]}, "seebeck_coefficient_by_axis_microvolt_per_K": {"a": {"300 K": [-22, 74, 260, 95], "600 K": [-26, -9, 141, 140], "900 K": [-38, -31, 39, 149]}, "b": {"300 K": [-168, -171, 114, 128], "600 K": [-137, -138, -106, 156], "900 K": [-129, -130, -125, 104]}, "c": {"300 K": [-82, -13, 240, 90], "600 K": [-77, -67, 62, 135], "900 K": [-82, -78, -30, 139]}}, "conductivity_over_relaxation_time_1e18_per_ohm_m_s": {"300 K": [0.77, 0.66, 1.5, 13], "600 K": [3.2, 3.0, 2.8, 12], "900 K": [6.3, 6.2, 5.4, 11]}, "conductivity_over_relaxation_time_by_axis_1e18_per_ohm_m_s": {"a": {"300 K": [1.1, 0.99, 2.9, 27], "600 K": [4.4, 4.3, 4.6, 25], "900 K": [8.6, 8.5, 8.0, 22]}, "b": {"300 K": [0.54, 0.39, 0.24, 2.0], "600 K": [2.3, 2.1, 1.3, 2.3], "900 K": [4.6, 4.4, 3.3, 2.7]}, "c": {"300 K": [0.72, 0.6, 1.3, 11], "600 K": [2.9, 2.8, 2.4, 10], "900 K": [5.8, 5.7, 4.8, 9.2]}}, "undoped_seebeck_coefficient_microvolt_per_K": {"300 K": -80, "600 K": -69, "900 K": -74}, "undoped_seebeck_coefficient_with_scattering_by_density_of_states_microvolt_per_K": {"300 K": -139, "600 K": -110, "900 K": -101}, "undoped_seebeck_coefficient_by_axis_microvolt_per_K": {"a": {"300 K": -31, "600 K": -28, "900 K": -39}, "b": {"300 K": -166, "600 K": -136, "900 K": -129}, "c": {"300 K": -88, "600 K": -78, "900 K": -83}}, "undoped_conductivity_over_relaxation_time_1e18_per_ohm_m_s": {"300 K": 0.8, "600 K": 3.2, "900 K": 6.4}, "undoped_conductivity_over_relaxation_time_by_axis_1e18_per_ohm_m_s": {"a": {"300 K": 1.1, "600 K": 4.4, "900 K": 8.6}, "b": {"300 K": 0.57, "600 K": 2.3, "900 K": 4.6}, "c": {"300 K": 0.74, "600 K": 2.9, "900 K": 5.8}}, "undoped_carriers_of_each_sign_per_cm3": {"300 K": 8.6e+18, "600 K": 3.7e+19, "900 K": 7.9e+19}, "fermi_level_below_the_valence_band_top_eV": {"300 K": [-0.09, -0.08, -0.03, 0.07], "600 K": [-0.15, -0.14, -0.09, 0.05], "900 K": [-0.21, -0.2, -0.16, 0.01]}, "conductivity_mass_in_electron_masses": {"300 K": [2.0, 2.0, 2.1, 2.1], "600 K": [2.2, 2.2, 2.2, 2.3], "900 K": [2.5, 2.5, 2.5, 2.7]}, "seebeck_mass_in_electron_masses": {"300 K": [4.3, 4.3, 4.2, 3.4], "600 K": [3.3, 3.3, 3.3, 2.9], "900 K": [2.8, 2.8, 2.8, 2.5]}, "highest_power_factor_over_relaxation_time_1e10_W_per_m_K2_s": {"300 K": 15, "600 K": 25, "900 K": 23}, "doping_at_that_power_factor_per_cm3": {"300 K": 4e+20, "600 K": 9e+20, "900 K": 1e+21}, "seebeck_coefficient_at_that_power_factor_microvolt_per_K": {"300 K": 159, "600 K": 148, "900 K": 142}, "gap_of_these_bands_eV": 0.07}, "ground_state": {"method": "r²SCAN", "program": "dft", "energy_above_hull_meV_per_atom": 24, "magnetic_order": "none"}, "notes_on_the_results": {"notes": ["The undoped crystal's own electrons and holes change the coefficient by 10 μV/K or more up to 10²⁰ per cm³ at 300 K, up to 10²⁰ at 600 K and up to 10²¹ at 900 K, and the second set's often at heavier doping and lower temperature too. Those values, of which some even have their sign reversed, hang on the gap, and on giving electrons and holes the same relaxation time. r²SCAN usually makes a gap too narrow. HSE06 gives these bands a gap of 1.15 eV.", "The bands have a gap of 0.07 eV, against a gap of 0.09 eV without spin–orbit coupling. A narrow gap or an overlap can change much with the method, and these results with it.", "Within 0.3 eV of their top, the valence bands have maxima at the zone-boundary point k = (0.5, 0.5, 0.5) (one valley) and at Γ (one valley, 0.24 eV lower). Here k is in the reciprocal axes of the conventional cell. Valleys with a barrier of under 15 meV between them count as one.", "The highest power factor is sought among the dopings of 10¹⁷ to 10²¹ per cm³ that give the coefficient the carriers' own sign, and leave the Fermi level within 0.5 eV of the gap. At 900 K it is still rising at one of those limits."]}, "run_times": {"this_property": ["r²SCAN+SOC single point with band energies, 3 runs (12 atoms, 320 k-points): from 38 s (bands at 29 k-points) to 53 s (bands at 52 k-points) on 16 vCPUs, summing to 2.3 min.", "BoltzTraP2, band interpolation and Boltzmann transport (12 atoms, 18 bands, 179 irreducible k-points): 7 s on 4 vCPUs (Intel Xeon).", "BoltzTraP2, band interpolation and search for valleys (12 atoms, 18 bands, 179 irreducible k-points): 2 s on 4 vCPUs (Intel Xeon).", "Together these used 38 vCPU-minutes."]}}